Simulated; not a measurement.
{"formula": "K2Mg(SeO4)2·6H2O", "space_group": "P2_1/c", "property": "band gap", "method": {"name": "HSE06, without phonons or spin–orbit coupling, but for the values that name the coupling", "program": "dft"}, "structure": {"cell": {"a": 6.248, "b": 12.329, "c": 9.191, "beta": 103.8}, "sites": [["K", "4e", 0.3367, 0.1626, 0.6367], ["Mg", "2a", 0, 0, 0], ["H", "4e", 0.0029, 0.1884, 0.8599], ["H", "4e", 0.0741, 0.5993, 0.7627], ["H", "4e", 0.097, 0.1224, 0.249], ["H", "4e", 0.3185, 0.0819, 0.2146], ["H", "4e", 0.338, 0.5576, 0.396], ["H", "4e", 0.3399, 0.64, 0.5268], ["Se", "4e", 0.2788, 0.6339, 0.0868], ["O", "4e", 0.0306, 0.113, 0.8345], ["O", "4e", 0.0349, 0.6746, 0.1069], ["O", "4e", 0.1684, 0.1064, 0.1675], ["O", "4e", 0.2543, 0.5714, 0.9262], ["O", "4e", 0.2899, 0.5675, 0.4893], ["O", "4e", 0.3926, 0.5499, 0.2232], ["O", "4e", 0.4457, 0.7388, 0.0951]], "relaxed_in": "r²SCAN", "starting_structure": "a measured one from the Crystallography Open Database"}, "values": {"band_gap_eV": 6.25, "gap_type": "direct", "valence_top_at": "Γ", "conduction_bottom_at": "Γ", "least_direct_gap_eV": 6.25, "band_gap_with_spin_orbit_eV": 6.25}, "ground_state": {"method": "r²SCAN", "program": "dft", "energy_above_hull_meV_per_atom": 0, "band_gap_eV": 4.95, "magnetic_order": "none"}, "notes_on_the_results": {"notes": ["Spin–orbit coupling doesn't change the gap in r²SCAN on this structure, and so is taken not to change HSE06's."], "on_the_method": {"known_error": "In our tests on 19 crystals other than halides to which it gave over 6 eV, HSE06 missed the measured gap, mostly an edge of absorption, by 0.65 eV on average, and was usually too narrow."}}, "run_times": {"this_property": ["HSE06 single point with band energies (62 atoms, 12 k-points, bands at 7 k-points): 45 s on 32 vCPUs (AMD EPYC).", "r²SCAN+SOC single point with band energies (62 atoms, 12 k-points, with a search for the band edges over many further k-points): 34 s on 16 vCPUs (AMD EPYC).", "Together these used 33 vCPU-minutes.", "Of these, the runs added for a study of the band edges with spin–orbit coupling (methods run: r²SCAN+SOC) used 9.1 vCPU-minutes.", "A calculation may also rest on runs that weren't added for it."]}}